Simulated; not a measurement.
{"reaction": "SiCl3(NHiPr) → SiHCl3 + HN=CMe2", "what": "β-Hydride elimination from NHiPr in trichloro(isopropylamino)silane, in the gas", "ligands": {"NHiPr": "isopropylamido"}, "about": "Each species is calculated as one uncharged molecule in vacuum, in its lowest form found, whatever its form in a real solid, liquid or vapour. Molecules are chosen to fill series, and some have never been made.", "series": ["β-Hydride elimination from NHiPr in MCl3(NHiPr), in the gas", "β-Hydride elimination from X in SiCl3X, in the gas", "β-Hydride elimination from NHiPr in Si(NHiPr)Z3, in the gas"], "method": {"program": "The DFT code, in Gaussian basis sets, with all electrons and scalar relativity (X2C).", "structures": "Shapes, conformers and spins were searched with the learned potential OrbMol-v2. The lowest few of each spin were then relaxed in PBE0-D3(BJ), which also gave the harmonic vibrations. That used x2c-TZVPPall on C and H, and the energies' basis on other atoms.", "energies": "Single points on those structures, each with a search for lower electronic states, in x2c-TZVPPall (quadruple zeta from K on) with added diffuse functions, and with no counterpoise correction. Open shells are unrestricted, and so is a singlet where that lowers it. Each species has the spin that is lowest in ωB97M-V, which is the main method. ωB97M(2) is a double hybrid.", "CCSD(T)": "On restricted Hartree–Fock orbitals, in x2c-TZVPPall, plus MP2's change on going to x2c-QZVPPall with added diffuse functions. Hf to Hg instead have cc-pwCVTZ-PP and cc-pwCVQZ-PP, with core potentials. The valence is correlated, with any shells just under it, and the rest is frozen. It isn't extrapolated to a complete basis.", "thermal_terms": "An ideal gas at 1 bar, of rigid rotors with PBE0-D3(BJ)'s unscaled harmonic vibrations. The entropy of modes under about 100 cm⁻¹ is damped by Grimme's formula. Only one conformer counts, so entropies and free energies of floppy molecules are rough. All the methods share these terms, and the spin–orbit shift.", "charges_and_bond_orders": "Intrinsic charges and spin populations come from the DFT code's own form of intrinsic atomic orbitals, and bond orders are Wiberg–Mayer indices in similar orbitals.", "spin_orbit_coupling": "Only degenerate radicals' first-order lowering is counted, from their PBE0 orbitals, or for a free atom from the DFT code's built-in PBE atom."}, "check_against_measurements": "This kind of step is unchecked, as the check had no such case. On 16 measured enthalpies of reductive elimination (of H2, CH4, SiH4 or a halogen, mostly from groups 13 and 14), ωB97M-V is off by a mean of 11 kJ/mol (3.7%), and passes the marks that were set beforehand.", "check_of_the_search": "Of 139 random reactions that were searched again, with 2.5 times the effort and other random starts, 0 of 263 species and 2 of 32 saddles came out over 4 kJ/mol lower. The largest fall in a barrier was 41 kJ/mol (13%). The reaction enthalpies moved by a mean of 0.1 kJ/mol (0.04%). That leaves out 1 whose repeat hadn't ended.", "products_less_reactants": {"enthalpy_at_298_K_kJ_per_mol": {"ωB97M-V": 157.6, "PBE0-D3(BJ)": 162.4, "r²SCAN-D4": 155.5, "ωB97M(2)": 157.8, "CCSD(T)": 155.1}, "agreement": "The 5 values agree on its sign. They span 7 kJ/mol, or 5% of ωB97M-V's.", "its_parts_kJ_per_mol": {"ωB97M-V electronic energy": 172.5, "spin–orbit shift": 0.0, "PBE0-D3(BJ) zero-point energy": -15.1, "heating to 298 K": 0.1}, "PBE0-D3(BJ)_entropy_at_298_K_J_per_mol_K": 169, "ωB97M-V_Gibbs_energy_at_1_bar_kJ_per_mol": {"298 K": 107, "500 K": 71, "700 K": 35}, "D3(BJ)_dispersion's_part_of_PBE0's_value_kJ_per_mol": 15.9}, "barrier": {"path": "One step, in the reactant's spin, in which a hydrogen moves from the ligand's β carbon to the centre, through a four-membered ring. No other mechanism was searched, and one may be faster.", "search": "It's the lowest found in 16 tries with the learned potential OrbMol-v2, refined in PBE0-D3(BJ). Only the potential's own saddle, which lies close by, was followed downhill to both sides.", "check_against_measurements": "This reaction counts as unchecked, as the check had too few cases like it. A check on 9 measured activation energies (of β-hydride elimination from alkyls of B, Al and Ga, and of the decay of SiH4, Si2H6 and GeH4) missed its marks, as only 5 gave a saddle in PBE0. With ωB97M-V added for such saddles, 9 of the same cases give one, and ωB97M-V is off by a mean of 10 kJ/mol (6.3%), and most on Si2H6, whose saddle lies under its products. Its changes between like molecules are 83% off, and too few are clear for a verdict.", "from_the_separate_reactants_to_the_saddle_without_tunnelling": {"enthalpy_at_298_K_kJ_per_mol": {"ωB97M-V": 278.8, "PBE0-D3(BJ)": 269.2, "r²SCAN-D4": 260.9, "ωB97M(2)": 285.7, "CCSD(T)": 289.5}, "agreement": "The 5 values agree on its sign. They span 29 kJ/mol, or 10% of ωB97M-V's.", "its_parts_kJ_per_mol": {"ωB97M-V electronic energy": 292.8, "spin–orbit shift": 0.0, "PBE0-D3(BJ) zero-point energy": -12.4, "heating to 298 K": -1.7}, "PBE0-D3(BJ)_entropy_at_298_K_J_per_mol_K": -10, "ωB97M-V_Gibbs_energy_at_1_bar_kJ_per_mol": {"298 K": 282, "500 K": 284, "700 K": 286}, "D3(BJ)_dispersion's_part_of_PBE0's_value_kJ_per_mol": -3.7}, "saddle_in_PBE0-D3(BJ)": {"imaginary_wavenumber_cm⁻¹": 489, "breaking": [{"bond": "C–H", "length_Å": 1.908, "order": 0.14}, {"bond": "Si–N", "length_Å": 1.825, "order": 0.59}], "forming": [{"bond": "Si–H", "length_Å": 1.577, "order": 0.58}], "moving_hydrogen's_intrinsic_charge_e": -0.22, "centre's_intrinsic_charge_e": 1.1, "atoms_Å": "Si 0.000 0.000 0.000; Cl 1.006 -0.438 -1.789; Cl -1.886 0.300 -0.937; Cl -0.700 -1.374 1.404; C 1.445 1.389 2.452; C 1.375 1.741 1.016; C 2.544 2.391 0.377; N 0.184 1.769 0.408; H 2.387 0.904 2.702; H 1.404 2.346 2.991; H 0.601 0.780 2.767; H 1.422 -0.134 0.668; H 2.246 3.363 -0.024; H 2.840 1.774 -0.477; H 3.389 2.508 1.052; H 0.133 2.347 -0.424"}}, "rates": {"method": "Transition-state theory for this one path, with no tunnelling or recrossing. It's capped where the step or its reverse would outrun the collisions of hard spheres 5 Å across. It's the forward rate alone, in the high-pressure limit, so a small molecule at a reactor's pressure can be far slower, and a surface far faster. The rates aren't checked against measurements, and an error of 10 kJ/mol changes one 8-fold at 300 °C. The methods share their entropies, whose error can be tenfold too, and isn't in the spread.", "200 °C": {"log10_of_the_rate_per_s": {"ωB97M-V": -18.3, "PBE0-D3(BJ)": -17.2, "r²SCAN-D4": -16.3, "ωB97M(2)": -19.1, "CCSD(T)": -19.5}, "spread_across_methods_in_powers_of_ten": 3.2, "in_ωB97M-V": {"set_by": "the saddle", "ΔH_kJ_per_mol": 278, "log10_of_the_prefactor_of_exp(−ΔH/RT)_per_s": 12.4}}, "300 °C": {"log10_of_the_rate_per_s": {"ωB97M-V": -12.8, "PBE0-D3(BJ)": -12.0, "r²SCAN-D4": -11.2, "ωB97M(2)": -13.5, "CCSD(T)": -13.8}, "spread_across_methods_in_powers_of_ten": 2.6, "in_ωB97M-V": {"set_by": "the saddle", "ΔH_kJ_per_mol": 278, "log10_of_the_prefactor_of_exp(−ΔH/RT)_per_s": 12.5}}, "400 °C": {"log10_of_the_rate_per_s": {"ωB97M-V": -9.0, "PBE0-D3(BJ)": -8.3, "r²SCAN-D4": -7.6, "ωB97M(2)": -9.5, "CCSD(T)": -9.8}, "spread_across_methods_in_powers_of_ten": 2.2, "in_ωB97M-V": {"set_by": "the saddle", "ΔH_kJ_per_mol": 277, "log10_of_the_prefactor_of_exp(−ΔH/RT)_per_s": 12.5}}}, "species": [{"species": "SiCl3(NHiPr)", "name": "trichloro(isopropylamino)silane", "formula": "C3H8Cl3NSi", "spin": "singlet", "starts_relaxed": {"by the learned potential": 24, "by DFT, until clearly higher": 3}, "in_PBE0-D3(BJ)": {"bonds_to_the_centre": [{"ligand": "Cl", "count": 2, "distances_Å": {"Si–Cl": 2.044}, "bond_order": 0.86, "relaxed_force_constant_N_per_m": 270, "ligand's_intrinsic_charge_e": -0.32}, {"ligand": "Cl", "count": 1, "distances_Å": {"Si–Cl": 2.033}, "bond_order": 0.9, "relaxed_force_constant_N_per_m": 295, "ligand's_intrinsic_charge_e": -0.3}, {"ligand": "NHiPr", "count": 1, "distances_Å": {"Si–N": 1.673}, "bond_order": 0.91, "relaxed_force_constant_N_per_m": 516, "ligand's_intrinsic_charge_e": -0.3}], "angles_degrees": {"Cl–Si–Cl": [105, 109, 110], "Cl–Si–N": [108, 112, 113]}, "centre's_charge_e": {"intrinsic": 1.24, "Bader": 3.02}, "dipole_moment_D": 2.78, "highest_filled_level_eV": -7.57, "orbital_gap_eV": 7.15, "zero_point_energy_kJ_per_mol": 306.3, "entropy_at_298_K_J_per_mol_K": 442, "strongest_harmonic_infrared_bands_[cm⁻¹,km/mol]": [[584, 192], [613, 172], [1156, 89], [1198, 72], [1444, 86]], "atoms_Å": "Si 0.000 0.000 0.000; Cl 1.195 -0.745 -1.481; Cl -1.784 0.566 -0.793; Cl -0.287 -1.557 1.290; C 1.767 1.729 2.913; C 1.952 1.344 1.455; C 2.946 2.250 0.747; N 0.671 1.332 0.758; H 2.719 1.706 3.447; H 1.364 2.743 2.991; H 1.072 1.049 3.407; H 2.337 0.320 1.420; H 2.587 3.283 0.749; H 3.081 1.938 -0.289; H 3.916 2.232 1.247; H 0.195 2.219 0.710"}}, {"species": "SiHCl3", "name": "trichlorosilane (TCS)", "formula": "HCl3Si", "spin": "singlet", "starts_relaxed": {"by the learned potential": 16, "by DFT, until clearly higher": 3}, "in_PBE0-D3(BJ)": {"bonds_to_the_centre": [{"ligand": "H", "count": 1, "distances_Å": {"Si–H": 1.468}, "bond_order": 0.87, "relaxed_force_constant_N_per_m": 304, "ligand's_intrinsic_charge_e": -0.12}, {"ligand": "Cl", "count": 3, "distances_Å": {"Si–Cl": 2.03}, "bond_order": 0.91, "relaxed_force_constant_N_per_m": 300, "ligand's_intrinsic_charge_e": -0.3}], "angles_degrees": {"Cl–Si–Cl": [109, 110], "Cl–Si–H": [109]}, "centre's_charge_e": {"intrinsic": 1.02, "Bader": 2.89}, "dipole_moment_D": 0.8, "highest_filled_level_eV": -9.41, "orbital_gap_eV": 8.99, "zero_point_energy_kJ_per_mol": 37.0, "entropy_at_298_K_J_per_mol_K": 315, "strongest_harmonic_infrared_bands_[cm⁻¹,km/mol]": [[248, 6], [493, 23], [600, 275], [796, 242], [2303, 48]], "atoms_Å": "Si 0.000 0.000 0.000; H 1.067 -0.808 -0.602; Cl 0.618 1.927 0.159; Cl -0.438 -0.725 1.845; Cl -1.654 -0.085 -1.173"}}, {"species": "HN=CMe2", "name": "2-propanimine", "formula": "C3H7N", "smiles": "CC(C)=N", "spin": "singlet"}], "run_times": ["search over shapes, conformers and spins, with the learned potential OrbMol-v2, 3 runs (5 to 16 atoms): 27 to 97 s each on 4 vCPUs (AMD EPYC).", "PBE0-D3(BJ) relaxations and vibrations, in the DFT code (16 atoms): 195 s on 8 vCPUs (AMD EPYC).", "single points in four functionals, with PBE0's charges and bond orders, in the DFT code, 2 runs (16 atoms): 97 to 126 s each on 8 vCPUs (AMD EPYC).", "PBE0-D3(BJ) relaxations and vibrations, in the DFT code, 2 runs (5 to 11 atoms): 34 to 60 s each on 4 vCPUs (AMD EPYC).", "single points in four functionals, with PBE0's charges and bond orders, in the DFT code, 2 runs (5 to 11 atoms): 18 to 56 s each on 4 vCPUs (AMD EPYC).", "CCSD(T) in a triple-zeta basis, and MP2 in a quadruple-zeta one, in the DFT code, 2 runs (16 atoms): 276 to 323 s each on 16 vCPUs (AMD EPYC).", "CCSD(T) in a triple-zeta basis, and MP2 in a quadruple-zeta one, in the DFT code, 2 runs (5 to 11 atoms): 10 to 25 s each on 8 vCPUs (AMD EPYC).", "search for the saddle point, with the learned potential OrbMol-v2 (16 atoms): 237 s on 4 vCPUs (AMD EPYC).", "PBE0-D3(BJ) saddle search and vibrations, in the DFT code (16 atoms): 105 s on 8 vCPUs (AMD EPYC)."]}